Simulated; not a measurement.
{"formula": "Pd2CuAs", "space_group": "Fm-3m", "property": "optical response and colour of a metal", "method": {"name": "r²SCAN", "program": "dft", "known_error": "In our tests on 21 metals, its reflectance near 633 nm missed the measured one by 4 percentage points in the median, but by 19 to 28 in copper, TiN and AuAl₂, and in an earlier test by 38 in VN."}, "notes": ["The spectrum is that of independent particles, without local fields or spin–orbit coupling. The free electrons' damping isn't calculated, but taken as 0.1 eV. The transitions between bands are smeared by 0.1 eV, and their lifetimes, which would smooth peaks and dips, are left out.", "A reflectance is a flat surface's at normal incidence, and the colour is that of its mirror reflection in daylight. They and ε are means over polarisations. The film is free-standing and has that mean ε, and the sunlight is AM1.5G. The sphere is far smaller than the wavelength, and a value for a range is a mean over photon energy. The dip is the lowest clear local minimum from 390 to 750 nm, and its place is only rough.", "r²SCAN puts the filled d bands of Cu too high, so any transitions from them begin too low, in a true metal by some tenths of an eV.", "The lowest plasmon is taken as the first energy at which ε₁ rises through zero with an ε₂ under 2, or under 5 if that zero is sharp. The strongest peak of energy loss can lie far higher. Over 8 eV ε₁ often grazes zero, so the plasmon can be many eV wide, and another zero could have counted. Its energy hasn't been tested against measurement."], "structure": {"cell": {"a": 6.125}, "sites": [["Pd", "8c", 0.25, 0.25, 0.25], ["Cu", "4a", 0, 0, 0], ["As", "4b", 0.5, 0.5, 0.5]], "relaxed_in": "r²SCAN", "starting_structure": "a calculated one from the Alexandria database"}, "values": {"unscreened_plasma_energy_of_free_electrons_eV": 6.0, "lowest_plasmon_eV": 12.3, "interband_onset_eV": null, "reflectance_percent": {"450 nm": 52, "550 nm": 59, "633 nm": 39, "650 nm": 37}, "permittivity_at_633_nm": {"ε1": 8.5, "ε2": 11}, "dip_in_reflectance": {"wavelength_nm": 650, "reflectance_percent": 37}, "interband_ε2": {"0.5 eV": 49, "0.75 eV": 34, "1 eV": 28, "1.25 eV": 14, "1.5 eV": 8.7, "2 eV": 13, "3 eV": 12, "5 eV": 5.8}, "colour_CIELAB": {"L*": 78, "a*": -11, "b*": 2, "C*": 11}, "sunlight_absorbed_by_an_opaque_piece_percent": 39, "daylight_through_a_10_nm_film_percent": 21, "absorption_of_a_small_sphere_in_water_um2_per_um3": {"400 to 700 nm": 16, "700 to 1350 nm": 8.4}, "mean_interband_ε2_from_800_to_2500_nm": 26}, "ground_state": {"method": "r²SCAN", "program": "dft", "energy_above_hull_meV_per_atom": 91, "magnetic_order": "none"}, "notes_on_the_results": {"notes": ["The mean ε₁ first rises through zero at 1.71 eV, but with an ε₂ of 11 that is too damped to count as a plasmon. The lowest zero that is sharp, or has little loss, is the plasmon at 12.30 eV.", "Up to 8 eV, the mean ε₂ of the transitions between bands has local peaks of 48 at 0.5 eV, 27 at 2.2 eV, 12 at 4.0 eV and 7.9 at 7.7 eV. It is already over 1 at 0.3 eV, the lowest energy that is looked at, so no onset is given. A clear window, in which it stays under 1 just above the plasmon, is looked for only where the plasmon lies under 5 eV.", "Between 0.5 and 5 eV, a small sphere of it in water absorbs with its most prominent peak at 3.64 eV, where its cross-section for each volume is 46 μm² per μm³ and ε is −1.5 + 8.0i. By 5 eV that cross-section has risen further, to 77. The sphere's plasmon needs ε₁ near −3.5 and a small ε₂."]}, "run_times": {"this_property": ["r²SCAN single point with independent-particle optics (4 atoms, 1,024 k-points, 65 bands, k·p interpolation between the k-points): 27 s on 4 vCPUs (Intel Xeon)."]}}